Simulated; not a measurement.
{"formula": "Na2Ba6Cr2Ru2O17", "space_group": "P6_3/mmc", "property": "band gap", "method": {"name": "HSE06, without phonons or spin–orbit coupling", "program": "dft", "known_error": "In our tests on 44 magnetic insulators of 3d metals, HSE06 missed the measured gap, mostly an edge of absorption, by 0.7 eV on average, and was usually too wide."}, "notes": ["Whether the gap is direct is judged in the zone of the magnetic cell, which is twice as large as the crystal's primitive cell and folds its bands.", "The remaining notes are on the crystal's structure and ground state.", "r²SCAN can choose the wrong magnetic order, or give one to a crystal that really has none."], "caution": "Some of these results are doubtful; see the notes after them.", "values": {"band_gap_eV": 2.32, "gap_type": "direct", "least_direct_gap_eV": 2.32}, "structure": {"cell": {"a": 5.836, "c": 29.645}, "sites": [["Na", "4e", 0, 0, 0.1244], ["Ba", "2a", 0, 0, 0], ["Ba", "2b", 0, 0, 0.25], ["Ba", "4f", "1/3", "2/3", 0.0928], ["Ba", "4f", "1/3", "2/3", 0.6789], ["Cr", "4f", "1/3", "2/3", 0.5523], ["Ru", "4f", "1/3", "2/3", 0.2046], ["O", "4f", "1/3", "2/3", 0.0042], ["O", "6h", 0.4875, -0.025, 0.25], ["O", "12k", 0.1774, 0.3548, 0.1702], ["O", "12k", 0.1764, 0.3528, 0.5732]], "relaxed_in": "r²SCAN", "starting_structure": "a measured one from the Crystallography Open Database"}, "ground_state": {"method": "r²SCAN", "program": "dft", "energy_above_hull_meV_per_atom": 0, "band_gap_eV": 0.37, "magnetic_order": "antiferromagnetic"}, "notes_on_the_results": {"notes": ["HSE06 can hold up moments and open a false gap in a compound of a 4d or 5d metal that is really a metal, as many ruthenates and molybdates are.", "The remaining notes are on the crystal's structure and ground state.", "In its magnetic order, a distortion shifts atoms by up to 0.05 Å, which is averaged out in the structure that is given.", "The ground state leaves out spin–orbit coupling, which is strong on Ru, and can change or remove the moments, and with them the order and any gap."]}, "run_times": {"this_property": ["HSE06 single point (116 atoms, 6 k-points, spin-polarised): 2.2 min on 32 vCPUs (AMD EPYC)."]}}